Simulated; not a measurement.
{"formula": "FeAgGa", "space_group": "P4/nmm", "property": "magnetocrystalline anisotropy and orbital moments", "method": {"name": "r²SCAN with spin–orbit coupling, in the projected form, by second variation, summed by tetrahedra", "program": "dft", "known_error": "On 20 ferromagnetic metals in our tests, given their measured structures and orders, it had the measured easy direction for 16 and the anisotropy constant within a factor of two for 10, but another order can reverse its sign. r²SCAN has no unique form for spins that can tilt. On 60 random magnets with small cells, in the DFT code but with smearing, older PAW data and coarser k-meshes, the spin–orbit part in its multicollinear form, which we trust less, differed from the projected form's by a median of 21%, and had the other sign for 6. In the projected form, second variation came within 10% of self-consistent runs for 56 of the 58 of those that had both."}, "notes": ["The anisotropy field is 2K/M, the magnetic hardness is √(K/μ₀M²), and the bound on the energy product is for a coercivity as large as that field.", "The anisotropy is for 0 K, and includes the dipolar energy. We haven't tested the orbital moments against measurements.", "The remaining notes are on the crystal's structure and ground state.", "r²SCAN puts the magnetic metals Cr, Fe and Co too low in energy beside many of their compounds, so one that has been made can seem unstable, most of all where that element is among its competing phases.", "r²SCAN can give a metal moments that are too large, or that the real one lacks, and can choose the wrong order."], "values": {"anisotropy_constant_MJ_per_m3": 0.14, "anisotropy_energy_meV_per_magnetic_atom": 0.038, "easy_axis": "c", "direction_is_clear_of_the_k_point_error": true, "anisotropy_field_T": 0.54, "magnetic_hardness_parameter": 0.64, "bound_on_the_energy_product_kJ_per_m3": 85, "spin_magnetisation_T": 0.65, "orbital_moments_μB": {"spins along c": {"Fe": 0.047, "Ga": -0.002}, "spins along a": {"Fe": 0.049, "Ga": -0.002}}}, "structure": {"origin_choice": 2, "cell": {"a": 2.999, "c": 9.67}, "sites": [["Fe", "2c", 0.25, 0.25, 0.0659], ["Ag", "2c", 0.25, 0.25, 0.3956], ["Ga", "2c", 0.25, 0.25, 0.7918]], "relaxed_in": "r²SCAN", "starting_structure": "a calculated one from the Alexandria database"}, "ground_state": {"method": "r²SCAN", "program": "dft", "energy_above_hull_meV_per_atom": 38, "magnetic_order": "ferromagnetic"}, "notes_on_the_results": {"notes": ["Spin–orbit coupling is added to the collinear state by second variation. In r²SCAN the spin moments within atomic spheres are Fe 2.56, Ga −0.05 μB.", "The easy axis is c. Spins at right angles to it, along a, cost 0.0382 meV per magnetic atom more, so K = 0.141 MJ/m³, to within about 0.015 from the k-points and how they are summed.", "In meV per magnetic atom, the energy along a less that along c is made of +0.123 from spin–orbit coupling in second variation with smearing, −0.001 from removing the smearing and −0.084 from the dipolar fields between the atoms (without a sample's shape). Half the change in each element's spin–orbit energy is Fe +0.085, Ag +0.018, Ga +0.021. That splits what two elements cause together equally between them, and would add up to the first part if second order were exact.", "Orbital moments are means over a site's atoms, projected on orthogonalised (Löwdin) atomic orbitals, in second variation, and positive where parallel to the atom's spin.", "The dipolar part is summed over the spin density of the run without spin–orbit coupling. It leaves out each atom's field on itself, taking an atom to be all the points that lie nearest to it. With touching spheres as the atoms, it would be −0.082 meV per magnetic atom, in place of −0.084.", "In its projected form, r²SCAN sees the spin density only along the direction that is being tested, so a tilt of the spins away from that direction has no exchange field.", "The finest k-mesh has 3,888 points. The directions' energies are summed on it by tetrahedra, which have no smearing but converge more slowly with the k-mesh. The density, the spin and orbital moments and the elements' shares have a Gaussian smearing of 0.1 eV. The PAW data and the cutoff, of 561 eV, are the defaults of the DFT code."]}, "run_times": {"this_property": ["r²SCAN single point (6 atoms, 486 k-points, spin-polarised): 15 s on 4 vCPUs (Intel Xeon).", "NumPy and SciPy, dipolar sum over the spin density: 4 s on 4 vCPUs (Intel Xeon).", "r²SCAN single point with force-theorem magnetic anisotropy, continued from the converged state (6 atoms, 486 k-points, 3,888-point k-mesh for the non-self-consistent bands, spin-polarised): 2.1 min on 4 vCPUs (Intel Xeon).", "Together these used 9.7 vCPU-minutes."]}}